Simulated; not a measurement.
{"formula": "Ca3GaP3", "space_group": "Pnma", "property": "Bader charges", "method": {"name": "r²SCAN, with Bader's analysis of the density", "program": "our DFT code", "known_error": "In our tests on over 100 crystals, our DFT code's and VASP's mean charges of an element differed by 0.01 e in the median, and by about 0.3 e at most, in perchlorates, where our DFT code's match a calculation with all the electrons."}, "notes": ["Sites are numbered by element in the order of the structure's list, and are given only where an element's atoms differ by 0.05 e or more.", "A Bader charge is not an oxidation state: in a salt it's usually smaller, and in an alloy it also counts how the atoms share the space.", "Our own script averages the atoms' charges, and gives any maximum of the density on a bond between two like atoms of a non-metal or metalloid to those atoms."], "caution": "The crystal's structure or ground state is in some doubt; see the notes after the results.", "values": {"mean_charges_e": {"Ca": 1.43, "Ga": 0.7, "P": -1.67}, "charges_of_unlike_sites_e": {"P1": -1.56, "P2": -1.72, "P3": -1.72}, "mean_basin_volumes_Å3": {"Ca": 14.1, "Ga": 15.2, "P": 33.9}}, "structure": {"cell": {"a": 11.97, "b": 4.07, "c": 13.068}, "sites": [["Ca", "4c", 0.0692, 0.25, 0.1063], ["Ca", "4c", 0.2738, 0.25, 0.2881], ["Ca", "4c", 0.3549, 0.25, 0.0003], ["Ga", "4c", 0.0594, 0.25, 0.7024], ["P", "4c", 0.042, 0.25, 0.3503], ["P", "4c", 0.1005, 0.25, 0.8838], ["P", "4c", 0.2431, 0.25, 0.6251]], "relaxed_in": "r²SCAN", "starting_structure": "a calculated one from the Alexandria database"}, "ground_state": {"method": "r²SCAN", "program": "our DFT code", "energy_above_hull_meV_per_atom": 0, "magnetic_order": "none"}, "notes_on_the_results": {"notes": ["The remaining notes are on the crystal's structure and ground state.", "Learned potentials relaxed some other structures of this formula and put them higher, and DFT didn't calculate them, so one may still be lower.", "At its size, the gap in r²SCAN is typically 20 to 40% too narrow, by our tests, and can be under half the real one."]}, "run_times": {"this_property": ["Our DFT code, r²SCAN single point with Bader charges (28 atoms, 84 k-points): 24 s on 16 vCPUs (AMD EPYC)."]}}